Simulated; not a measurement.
{"property": "capture of carriers at a defect's level", "host": "wurtzite AlN", "formula": "AlN", "space_group": "P6_3mc", "defect": "Zr on a site of Al next to an interstitial N", "symbol": "Zr_Al–N_i", "level": "(-1/-2)", "method": "Every value is calculated by DFT, and not measured, in our plane-wave PAW DFT code. Each is under its method's name: the screened hybrid HSE06; DD-r²SCAN, which is r²SCAN with a share of 1/ε∞ = 0.236 of unscreened exact exchange; the middle-range hybrid HISS; or plain r²SCAN, whose gap is too narrow. The cell has 160 sites, on r²SCAN's lattice, with one mean-value k-point and smooth cutoffs centred on 480 eV (HSE06 and HISS) and 510 eV (DD-r²SCAN and r²SCAN). Each charge's start came from a search of many sites, shapes and spins in r²SCAN and HSE06, on an earlier build. HSE06 relaxed those starts. To find two states that a downhill path joins, one charge's structure is then given the other charge and relaxed. Each method relaxed both states at those spins, and followed each along the line through the minima, with closed shells kept unpolarised. Lower electronic states were searched for at both minima's structures, and not at the other points. The points take a looser SCF tolerance than the default, which moved a test's energy by under 0.2 meV. Where the carrier leaves its orbital on the defect, the difference of the two curves is extended as a straight line. Levels have Kumagai and Oba's correction (Phys. Rev. B 89, 195205), and count from that method's own band edges. The ions beyond the cell are added, as a second vibration that a point charge displaces, to the relaxation energies, Huang–Rhys factors, light, barriers and cross-sections. Cross-sections follow Alkauskas, Yan and Van de Walle (Phys. Rev. B 90, 075202), on each method's anharmonic curves. All take HSE06's electron–phonon coupling with the bands within 26 meV of the edge, uncorrected for the cell's charge, and a point charge's Sommerfeld factor at HSE06's harmonic mean mass. That analysis is by our own code. There is no spin–orbit coupling, dispersion term, vibrational entropy or narrowing of the gap by vibrations.", "lab_check": {"result": "This kind missed most of the marks that were set before it was compared with measurements. Only its levels passed. The figures are HSE06's, mostly for Si, Ge and GaN, and no gate oxide or silicon nitride was checked.", "levels": "Passed in HSE06 and DD-r²SCAN, and missed in the other two. 55 of 57 were found, and missed by 0.13 eV on average (10% of the gap), and by up to 0.67. DD-r²SCAN's missed by 0.13, HISS's by 0.18 and r²SCAN's by 0.28. Differences within a host missed by 0.14 eV, which is 90% of their mean size, though those over 0.2 eV had the right sign in 93% of pairs. The only three in oxides (Ga₂O₃ and ZnO) were all about 0.4 eV too shallow (34 to 71% of their depth). HSE06's gaps of GaN and AlN are 8% too narrow, and the other hybrids' 5 to 16% too wide. Oxides' gaps may be further off.", "relaxation_energies": "Missed. 20 were too large by 0.17 eV on average (53% of the measured mean), as an offset and not a factor, and the other hybrids' were larger still. In GaN about 0.07 eV of that comes from how the measured ones are defined. Changes within a host were good to 28%, and those over 0.1 eV had the right sign in 96% of pairs. Ten phonon energies were 37% too low, largely as they leave out the ions beyond the cell.", "light": "Missed. All 16 energies were too low, by 0.45 eV on average (17%; DD-r²SCAN's missed by 12% and HISS's by 11%) and by up to 1.3 in ZnO, though changes over 0.2 eV within a host all had the right sign. Ten widths in GaN were within 11% on average, but their order was unreliable.", "cross_sections": "Missed badly. 30 of 44 got a value. The 16 that release under three times their relaxation energy were off by a median factor of 10, and by up to 10⁵. The other 14 were off by a median factor of about 6,000, and by up to 10¹⁰ or more, nearly all too low, as were all 7 at attractive centres.", "barriers": "Missed. The cross-sections' own had a value for only 11, which missed by 0.02 eV on average, or as much as their size. Of the 16 classical barriers on the curves, 8 were under 0.1 eV, and the rest were 0.12 to 2.3 eV. So a high barrier or a small cross-section here doesn't show that the real capture is slow."}, "known_error": "A random sample, of 69 levels of 25 defects, was repeated in HSE06 in a cell about twice as large, at one k-point. In gaps over 2 eV the levels moved by 0.3% of the gap on average, the relaxation energies by 1.5% of their mean and the barriers by 5% of theirs. In narrower gaps those were 1.3%, 7% and 27%, the last mostly in a few cases. Cross-sections typically moved under twofold, but at worst by over 10⁵ (in Ge). By the later, fuller set of those repeats, about one in nine distances between the minima, and one in seven Huang–Rhys factors, moved by 10% or more. Searching 26 crossings in all coordinates changed their barriers by about 20% of their mean, and lowered 5 by over 0.1 eV. In a small cell, VASP's HSE06 repeated 172 sums of the two relaxation energies to 0.3% of their mean in the wider gaps, and to 0.5% in the narrower. In one more it ended in another electronic state, and was 55% higher. A barrier that rests on an extended curve is rough. Searching 61 defects again, with three times the random moves, found a lower state at 7 of their 183 stable charges (4%).", "definitions": "Q is the mass-weighted distance along the straight line from the higher charge's minimum (x = 0) to the lower's (x = 1). A charge's relaxation energy is its energy at the other's structure above its own minimum. Its phonon energy is from the cell's curvature along Q about that minimum, and its Huang–Rhys factor counts the phonons in its relaxation. A barrier on the curves is the least classical energy at which the two states meet, with the carrier at its band's edge. Tunnelling or a crossing off the line can make a real activation energy far lower, and a repulsive centre's field adds to it. Marcus's is (released − λ)²/4λ, for the mean relaxation energy λ, where the two are within twofold. A capture is inverted if it releases more than the final charge's relaxation energy. Light's energies are vertical ones, between the level and that band's edge. They're given where they lie in the gap and both charges keep the carrier on the defect, and don't show that it glows. A width is at half height, for a Gaussian. It takes one vibration along the line for all those in the cell, and so is narrower than they would give wherever soft and stiff ones both take part. A cross-section is for direct capture by many phonons alone, into one final structure, and is the coefficient over √(3kT/m), with the density-of-states mass. It leaves out capture through excited or hydrogen-like states, other vibrations, Auger capture and light, so a real one can be far larger. The carrier is taken to be in its band, though many oxides trap holes by themselves. A host's atom between the sites, with an empty site beside it, has sometimes just swung aside by about 1 Å, with its bonds whole. A small v is a vacancy.", "notes_with_values_in_HSE06_unless_they_name_another_method": ["Some of these results are doubtful; see the notes after them."], "band_gap_eV": {"HSE06": 5.59, "DD-r²SCAN": 6.65, "HISS": 6.62, "r²SCAN": 4.91}, "level_above_valence_band_eV": {"HSE06": 3.49, "DD-r²SCAN": 4.03, "HISS": 3.95, "r²SCAN": 3.01}, "distance_between_the_minima_u½Å": {"HSE06": 2.34, "DD-r²SCAN": 2.42, "HISS": 2.44, "r²SCAN": 2.32}, "longest_move_of_an_atom_Å": {"HSE06": 0.39, "DD-r²SCAN": 0.41, "HISS": 0.41, "r²SCAN": 0.39}, "part_of_each_relaxation_energy_from_ions_beyond_the_cell_eV": 0.2, "states": [{"charge": -1, "net_spin_μB": 1, "structure_in_HSE06": "One N lies between the sites, with 3 Al at 1.76 to 2.00 Å, 1 Zr at 2.05 Å and 1 N at 2.06 Å. One N lies between the sites, with 2 Al at 1.78 to 1.89 Å, 1 Zr at 2.04 Å and 1 N at 2.06 Å. A 4-fold site of N is empty, 1.00 Å from the N, 1.20 Å from the N and 1.83 Å from the Zr.", "relaxation_energy_eV": {"HSE06": 1.38, "DD-r²SCAN": 1.47, "HISS": 1.54, "r²SCAN": 1.28}, "phonon_energy_meV": {"HSE06": 46, "DD-r²SCAN": 46, "HISS": 47, "r²SCAN": 44}, "Huang_Rhys_factor": {"HSE06": 28.0, "DD-r²SCAN": 29.0, "HISS": 30.0, "r²SCAN": 26.0}}, {"charge": -2, "net_spin_μB": 0, "structure_in_HSE06": "One N lies between the sites, with 4 Al at 1.79 to 2.21 Å and 1 Zr at 2.09 Å. One Zr lies on a 4-fold site of Al, with 5 N at 1.99 to 2.16 Å. Those two atoms are 2.09 Å apart. Of the host's other atoms, these have drawn together: Al–N from 3.08 to 1.95 Å. Of the host's other atoms, these have drawn apart: Al–N from 1.90 to 3.18 Å.", "relaxation_energy_eV": {"HSE06": 1.74, "DD-r²SCAN": 1.86, "HISS": 1.92, "r²SCAN": 1.65}, "phonon_energy_meV": {"HSE06": 53, "DD-r²SCAN": 54, "HISS": 54, "r²SCAN": 52}, "Huang_Rhys_factor": {"HSE06": 31.0, "DD-r²SCAN": 33.0, "HISS": 34.0, "r²SCAN": 29.0}}], "electron_capture": {"reaction": "Zr_Al–N_i(-1) + e⁻ → Zr_Al–N_i(-2)", "centre": "repulsive", "energy_released_eV": {"HSE06": 2.11, "DD-r²SCAN": 2.61, "HISS": 2.67, "r²SCAN": 1.9}, "barrier_on_the_curves_eV": {"HSE06": 0.02, "DD-r²SCAN": 0.08, "HISS": 0.07, "r²SCAN": 0.01}, "Marcus's_barrier_eV": {"HSE06": 0.05, "DD-r²SCAN": 0.13, "HISS": 0.13, "r²SCAN": 0.03}, "emitted_light_eV": {"HSE06": 0.37, "DD-r²SCAN": 0.76, "HISS": 0.75, "r²SCAN": 0.25}, "absorbed_light_that_frees_the_carrier_eV": {"HSE06": 3.48, "DD-r²SCAN": 4.09, "HISS": 4.21, "r²SCAN": 3.18}, "doubts_on_the_cross_section": "With the coupling at Zr_Al–N_i(-1) instead, HSE06 gives 3.1e-20 cm².", "direct_multiphonon_cross_section_at_300_K_cm²": {"HSE06": 3e-17, "DD-r²SCAN": 7.5e-18, "HISS": 8.6e-18, "r²SCAN": 3.9e-17}, "its_range_among_the_hybrids_in_decades": 0.6, "in_HSE06": {"coupling_eV_per_u½Å": 0.036, "coupling_taken_at": "Zr_Al–N_i(-2)", "Sommerfeld_factor_at_300_K": 0.0077, "coefficient_at_300_K_cm³_per_s": 6.4e-10, "cross_section_cm²": {"150 K": 6.8e-18, "450 K": 5.7e-17}, "its_activation_energy_near_300_K_eV": 0.05}}, "hole_capture": {"reaction": "Zr_Al–N_i(-2) + h⁺ → Zr_Al–N_i(-1)", "centre": "attractive", "energy_released_eV": {"HSE06": 3.49, "DD-r²SCAN": 4.03, "HISS": 3.95, "r²SCAN": 3.01}, "barrier_rests_on_an_extended_curve_in": "HSE06, HISS and r²SCAN", "barrier_on_the_curves_eV": {"DD-r²SCAN": "not found, as too few points count", "r²SCAN": "1.1 to 1.7, by where the extension begins"}, "Marcus's_barrier_eV": {"HSE06": 0.6, "DD-r²SCAN": 0.84, "HISS": 0.71, "r²SCAN": 0.41}, "emitted_light_eV": {"HSE06": 2.11, "DD-r²SCAN": 2.56, "HISS": 2.41, "r²SCAN": 1.73}, "its_width_at_0_K_eV": {"HSE06": 0.57, "DD-r²SCAN": 0.59, "HISS": 0.6, "r²SCAN": 0.54}, "absorbed_light_that_frees_the_carrier_eV": {"HSE06": 5.22, "DD-r²SCAN": 5.89, "HISS": 5.87, "r²SCAN": 4.66}, "doubts_on_the_cross_section": "With the coupling at Zr_Al–N_i(-2) instead, HSE06 gives under 1e-24 cm². An attractive centre often captures much faster through its hydrogen-like states.", "direct_multiphonon_cross_section_at_300_K_cm²": {"HSE06": 1.1e-22, "HISS": 3.5e-24}, "its_range_among_the_hybrids_in_decades": 1.5, "in_HSE06": {"coupling_eV_per_u½Å": 0.039, "coupling_taken_at": "Zr_Al–N_i(-1)", "Sommerfeld_factor_at_300_K": 32.0, "coefficient_at_300_K_cm³_per_s": 1e-15, "cross_section_cm²": {"150 K": 8.4e-23, "450 K": 3.2e-22}, "its_activation_energy_near_300_K_eV": 0.04}}, "agreement_between_methods": {"the_level_lies": {"in the gap's upper half": "HSE06, DD-r²SCAN, HISS and r²SCAN"}, "the_lower_barrier_on_the_curves_is": {"the electron's": "HSE06 and HISS"}, "the_electron's_capture_is": {"inverted": "HSE06, DD-r²SCAN, HISS and r²SCAN"}, "the_hole's_capture_is": {"inverted": "HSE06, DD-r²SCAN, HISS and r²SCAN"}, "range_of_λ_among_the_hybrids_as_percent_of_its_mean": 11}, "atoms_in_HSE06": {"orbital_that_takes_the_carrier": "By Löwdin's projections at x = 0.5 and one k-point, which can make like atoms differ, it has 35% on N2 (mostly p), 34% on N1 (mostly p) and 7% on N6 (mostly p), and 1% on the half of the atoms that is furthest from the defect.", "bonds_and_near_distances_that_change_most_Å_from_-1_to_-2": ["Al6–N1 2.696 → 2.206", "Al5–N1 2.403 → 1.997", "N1–N2 2.06 → 2.41", "Al6–N9 1.908 → 2.015", "N8–Al5 1.958 → 2.054", "Al3–N1 1.891 → 1.986", "Al3–N7 1.968 → 2.037"], "columns": "atom | place at x = 0, in Å from the defect's middle | move to x = 1, in Å | moments at x = 0 and 1, in μB | Bader charges likewise", "nearest_atoms": ["N1 | -0.28 -0.69 -0.87 | -0.32 -0.13 -0.19 | 0.36 0.00 | -1.84 -2.27", "Zr1 | -1.03 0.78 0.33 | 0.05 -0.05 -0.04 | 0.01 0.00 | 2.33 2.33", "N2 | 0.81 -0.02 0.75 | -0.01 -0.02 -0.01 | 0.35 0.00 | -1.92 -2.22", "Al1 | 2.27 0.94 0.57 | -0.02 -0.01 0.03 | 0.01 0.00 | 2.48 2.48", "Al2 | 0.42 -0.15 -2.42 | -0.03 -0.02 0.01 | 0.03 0.00 | 2.48 2.47", "Al3 | 0.45 -1.87 0.41 | -0.06 0.05 -0.07 | 0.02 0.00 | 2.50 2.50", "Al4 | 0.57 -0.09 2.73 | 0.02 0.01 -0.05 | 0.03 0.00 | 2.50 2.50", "N3 | -1.03 2.77 -0.29 | 0.00 -0.01 0.00 | 0.00 0.00 | -2.31 -2.33", "N4 | -2.82 -0.16 -0.22 | -0.03 0.01 0.07 | 0.01 0.00 | -2.30 -2.30", "N5 | -1.11 0.84 2.46 | -0.01 0.00 -0.01 | 0.01 0.00 | -2.31 -2.33", "Al5 | -1.00 -2.68 -2.01 | 0.00 0.12 0.06 | 0.02 0.00 | 2.49 2.50", "N6 | 2.23 0.93 2.48 | 0.03 0.03 0.03 | 0.05 0.00 | -2.44 -2.48", "N7 | 0.47 -1.98 2.37 | 0.00 0.00 0.00 | 0.00 0.00 | -2.47 -2.46", "Al6 | -2.60 -0.10 -2.12 | 0.13 -0.07 0.08 | 0.01 0.00 | 2.48 2.49", "N8 | -1.04 -4.52 -2.66 | 0.00 0.03 0.02 | 0.00 0.00 | -2.48 -2.47", "N9 | -4.17 0.81 -2.70 | 0.05 -0.02 0.03 | 0.00 0.00 | -2.48 -2.47"]}, "curves_in_HSE06": {"columns": "x | Q in u½Å | the cell's energy in eV above its own minimum, of Zr_Al–N_i(-1) | of Zr_Al–N_i(-2). Brackets mark a point that the curve leaves out, as one charge's electrons are changing their state there or before it, and a dash one that wasn't obtained.", "points": ["-1.73 | -4.04 | (1.985) | –", "-0.97 | -2.26 | (1.250) | (4.586)", "-0.64 | -1.50 | 0.610 | (3.772)", "-0.33 | -0.77 | 0.157 | 2.633", "0.00 | 0.00 | 0.000 | 1.535", "0.25 | 0.58 | 0.081 | 0.887", "0.50 | 1.17 | 0.313 | 0.408", "0.75 | 1.75 | 0.680 | 0.107", "1.29 | 3.01 | 1.921 | 0.169", "1.54 | 3.59 | (2.590) | 0.636", "1.77 | 4.13 | – | 1.443", "1.99 | 4.64 | – | 2.650"]}, "host_crystal": {"primitive_cell_Å": ["3.1071 0.0000 0.0000", "-1.5536 2.6908 0.0000", "0.0000 0.0000 4.9789"], "supercell_matrix": [[-4, 0, 0], [1, -2, 2], [2, 5, 0]], "nearest_image_Å": 12.4, "means_over_directions_in_r²SCAN": {"optical_permittivity": 4.24, "static_permittivity": 8.23, "mean_longitudinal_optical_phonon_meV": 113}, "masses_of_one_band_and_valley_in_HSE06": {"electron": {"density_of_states": 0.3, "harmonic_mean": 0.3}, "hole": {"density_of_states": 1.6, "harmonic_mean": 0.64}}}, "notes_on_the_results": {"notes_with_values_in_HSE06_unless_they_name_another_method": ["Zr_Al–N_i(-1) is never the lowest charge (a negative U), by at least 1.02 eV: 0 and -2 are equal at 4.35 eV from the valence band's edge.", "This Zr_Al–N_i(-2) lies 0.15 eV above the lowest that was found at that charge, and so is metastable. The level between the two charges' lowest states is at 3.34 eV from the valence band's edge."]}, "run_times": ["HSE06 relaxation and search for lower electronic states in our DFT code, 4 runs (161 atoms): 15 to 27 s each on one H100.", "HSE06 in our DFT code: both charges' relaxations, the points of both curves, and the searches for lower electronic states (161 atoms): 144 s on one H100.", "HSE06 relaxation of the perfect supercell, and band edges in the primitive cell, in our DFT code (160 atoms): 16 s on one H200.", "HSE06 electron–phonon couplings with the band edges in our DFT code (161 atoms): 82 s on one H100.", "DD-r²SCAN in our DFT code: both charges' relaxations, the points of both curves, and the searches for lower electronic states (161 atoms): 160 s on one H100.", "DD-r²SCAN relaxation of the perfect supercell, and band edges in the primitive cell, in our DFT code (160 atoms): 17 s on one H200.", "HISS in our DFT code: both charges' relaxations, the points of both curves, and the searches for lower electronic states (161 atoms): 179 s on one H100.", "HISS relaxation of the perfect supercell, and band edges in the primitive cell, in our DFT code (160 atoms): 34 s on one H200.", "r²SCAN in our DFT code: both charges' relaxations, the points of both curves, and the searches for lower electronic states (161 atoms): 370 s on 32 vCPUs (Intel Xeon 6975P-C).", "r²SCAN relaxation of the perfect supercell, and band edges in the primitive cell, in our DFT code (160 atoms): 12 s on one H200."]}